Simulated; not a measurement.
{"formula": "Cs2Hg(NO3)2", "space_group": "C2/m", "property": "refractive index and optical absorption", "method": {"name": "r²SCAN by independent particles, moved to HSE06's gap, without excitons, local fields, phonons or spin–orbit coupling", "program": "dft", "known_error": "In our tests on 54 crystals with direct gaps over 1.2 eV, it missed the refractive index measured below the gap by 3% on average, while Abbe numbers were about a quarter too high, and absorption near the edge was often only half the measured."}, "notes": ["Local fields, which are strong in a molecule or a molecular ion, would lower the index most along its bonds, and can halve the birefringence. If p, d or f levels of Hg form a band edge, spin–orbit coupling mixes them, which can brighten a weak or forbidden transition, though not one that parity forbids, and can shrink the spread between polarisations.", "Coordinates of k are in the reciprocal axes of the conventional cell.", "The remaining notes are on the crystal's structure and ground state.", "The gap in r²SCAN is typically 20 to 30% too narrow, by our tests."], "structure": {"cell": {"a": 11.435, "b": 5.708, "c": 8.227, "beta": 119.95}, "sites": [["Cs", "4i", 0.2069, 0, 0.7217], ["Hg", "2a", 0, 0, 0], ["N", "4i", 0.4929, 0, 0.2986], ["O", "4i", 0.3693, 0, 0.1779], ["O", "8j", 0.0547, 0.3097, 0.3578]], "relaxed_in": "r²SCAN", "starting_structure": "a calculated one from the Alexandria database"}, "values": {"refractive_index_at_long_wavelengths": 1.68, "electronic_permittivity": 2.83, "refractive_index_at_589_nm": 1.72, "refractive_index_at_589_nm_by_polarisation": {"at 11° from c": 1.57, "at 41° from a": 1.77, "along b": 1.81}, "birefringence_at_long_wavelengths": 0.215, "birefringence_at_589_nm": 0.242, "abbe_number": 26, "onset_of_direct_absorption_at_1_per_μm_eV": 4.49, "onset_above_band_gap_eV": 0.29, "onset_of_direct_absorption_at_10_per_μm_eV": 4.53, "direct_absorption_at_589_nm_per_μm": 0, "efficiency_of_an_ideal_solar_cell_0.5_μm_thick_by_direct_absorption_percent": 0.0}, "ground_state": {"method": "r²SCAN", "program": "dft", "energy_above_hull_meV_per_atom": 49, "magnetic_order": "none"}, "notes_on_the_results": {"notes": ["Every transition is moved up by 0.81 eV, which makes the least direct gap 4.48 eV, as in HSE06. The band gap in HSE06 is 4.20 eV, and without phonons nothing is absorbed between the two.", "The transition across r²SCAN's least direct gap, at the zone-boundary point k = (1, 0, −0.5), is weak: its Kane energy 2|p|²/m is 0.05 eV, as a mean over polarisations. The first transition at that point whose mean Kane energy is 1 eV or more lies 1.65 eV higher. But absorption is strong just above that gap, so the transition across the least direct gap doesn't describe the edge.", "Some polarisation reaches 1 per μm at 4.48 eV, and at 4.61 eV all of them do, a spread of 0.13 eV. The first polarisation lies along b and the last at 50° from a, 90° apart.", "Up to 11 eV, the mean ε₂, smoothed by 0.1 eV, has 5 peaks, of which the lowest in energy and the most prominent are 1.1 at 4.6 eV, 1.5 at 5.1 eV, 7.1 at 6.5 eV and 1.8 at 10.1 eV.", "The onsets share the error of HSE06's gap. In our tests on crystals other than halides to which it gave 4 to 6 eV, HSE06 missed 14 measured band gaps by 0.4 eV on average, nearly always too narrow, and 28 edges of absorption by as much, either way."]}, "run_times": {"this_property": ["HSE06 single point with band energies (11 atoms, 30 k-points, bands at 7 k-points): 19 s on 16 vCPUs (Intel Xeon).", "r²SCAN single point with independent-particle optics (11 atoms, 72 k-points, 36-point k-mesh for the optics, 87 bands, k·p interpolation between the k-points): 42 s on 4 vCPUs (Intel Xeon).", "r²SCAN single point with independent-particle optics (11 atoms, 72 k-points, 1 k-point for the optics, 24 empty bands): 27 s on 4 vCPUs (Intel Xeon).", "Together these used 9.7 vCPU-minutes."]}}